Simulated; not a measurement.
{"formula": "CrSO4·5H2O", "space_group": "P-1", "property": "Bader charges", "method": {"name": "r²SCAN+U+rVV10 (U = 1 eV on Cr), with Bader's analysis of the density", "program": "our DFT code", "known_error": "In our tests on over 100 crystals, our DFT code's and VASP's mean charges of an element differed by 0.01 e in the median, and by about 0.3 e at most, in perchlorates, where our DFT code's match a calculation with all the electrons."}, "notes": ["Sites are numbered by element in the order of the structure's list, and are given only where an element's atoms differ by 0.05 e or more.", "A Bader charge is not an oxidation state: in a salt it's usually smaller, and in an alloy it also counts how the atoms share the space.", "Our own script averages the atoms' charges, and gives any maximum of the density on a bond between two like atoms of a non-metal or metalloid to those atoms.", "The remaining notes are on the crystal's structure and ground state.", "In our tests on oxides, the gap in r²SCAN with a U missed measured ones by 0.5 eV on average, and was about as often too wide as too narrow.", "r²SCAN+U+rVV10 can choose the wrong magnetic order, or give one to a crystal that really has none."], "caution": "The crystal's structure or ground state is in some doubt; see the notes after the results.", "structure": {"cell": {"a": 6.025, "b": 6.084, "c": 10.613, "alpha": 77.09, "beta": 82.73, "gamma": 72.21}, "sites": [["Cr", "1a", 0, 0, 0], ["Cr", "1g", 0, 0.5, 0.5], ["H", "2i", 0.0968, 0.1746, 0.7076], ["H", "2i", 0.117, 0.3173, 0.1008], ["H", "2i", 0.1608, 0.6291, 0.8777], ["H", "2i", 0.2285, 0.7966, 0.5145], ["H", "2i", 0.2484, 0.6147, 0.6481], ["H", "2i", 0.2905, 0.9039, 0.3051], ["H", "2i", 0.3264, 0.1016, 0.3668], ["H", "2i", 0.3419, 0.1599, 0.6286], ["H", "2i", 0.3528, 0.1791, 0.8707], ["H", "2i", 0.4368, 0.895, 0.8898], ["S", "2i", 0.3777, 0.5123, 0.2152], ["O", "2i", 0.0175, 0.7351, 0.9102], ["O", "2i", 0.146, 0.6983, 0.5776], ["O", "2i", 0.1713, 0.1988, 0.621], ["O", "2i", 0.2048, 0.7479, 0.1895], ["O", "2i", 0.305, 0.0342, 0.9], ["O", "2i", 0.3371, 0.3909, 0.3494], ["O", "2i", 0.3641, 0.3702, 0.1216], ["O", "2i", 0.3631, 0.9302, 0.3754], ["O", "2i", 0.3834, 0.4547, 0.7989]], "relaxed_in": "r²SCAN+U+rVV10 (U = 1 eV on Cr)", "starting_structure": "a calculated one from the Materials Project"}, "values": {"mean_charges_e": {"Cr": 1.57, "H": 0.65, "S": 4.06, "O": -1.34}, "charges_of_unlike_sites_e": {"O1": -1.3, "O2": -1.27, "O3": -1.27, "O4": -1.44, "O5": -1.3, "O6": -1.44, "O7": -1.42, "O8": -1.24, "O9": -1.42}, "mean_basin_volumes_Å3": {"Cr": 10.7, "H": 1.7, "S": 3.6, "O": 16.6}}, "ground_state": {"method": "r²SCAN+U+rVV10", "program": "our DFT code", "energy_above_hull_meV_per_atom": 45, "magnetic_order": "ferromagnetic", "kind_of_order_is_decided_in_this_method": false}, "notes_on_the_results": {"notes": ["The remaining notes are on the crystal's structure and ground state.", "The magnetic order is undecided, since the lowest states are too close to rank with confidence."]}, "run_times": {"this_property": ["Our DFT code, r²SCAN+U+rVV10 single point with Bader charges (42 atoms, 120 k-points, spin-polarised): 77 s on 16 vCPUs (AMD EPYC)."]}}